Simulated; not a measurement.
{"formula": "LuOBr", "space_group": "R-3m", "property": "electric field gradients and quadrupole couplings", "method": {"name": "r²SCAN+rVV10", "program": "dft", "known_error": "In our tests on 74 crystals, 83 quadrupole couplings of various elements lay typically 10% from the measured ones, and within 25% four times in five, though small ones can be far off."}, "notes": ["The gradients are for atoms at rest. Vzz is the tensor's principal value of largest size. A coupling is the size of eQVzz/h, for the isotope's tabulated quadrupole moment Q (Stone, IAEA, INDC(NDS)-0833, 2021).", "Spin–orbit coupling is left out, which can move the gradients at and beside Lu. In our tests it moved some heavy elements' by next to nothing, and Bi's in Bi₂Se₃ by over half.", "The remaining notes are on the crystal's structure and ground state.", "The gap in r²SCAN+rVV10 is typically 20 to 30% too narrow, by our tests."], "structure": {"cell": {"a": 3.726, "c": 29.403}, "sites": [["Lu", "6c", 0, 0, 0.2139], ["O", "6c", 0, 0, 0.1382], ["Br", "6c", 0, 0, 0.3883]], "relaxed_in": "r²SCAN+rVV10", "starting_structure": "a calculated one from the Alexandria database"}, "values": {"sites": {"Lu": {"Vzz_1e21_V_per_m2": 0.73, "asymmetry": 0.0, "isotope": "175Lu", "quadrupole_coupling_size_MHz": 61.4, "highest_NQR_line_MHz": 13.2}, "O": {"Vzz_1e21_V_per_m2": -1.98, "asymmetry": 0.0, "isotope": "17O", "quadrupole_coupling_size_MHz": 1.23, "highest_NQR_line_MHz": 0.368}, "Br": {"Vzz_1e21_V_per_m2": 5.91, "asymmetry": 0.0, "Vzz_axis": "along c", "isotope": "79Br", "quadrupole_coupling_size_MHz": 44.1, "highest_NQR_line_MHz": 22.1}}}, "ground_state": {"method": "r²SCAN+rVV10", "program": "dft", "energy_above_hull_meV_per_atom": 0, "magnetic_order": "none"}, "notes_on_the_results": {"notes": ["By Löwdin's projections, Br's p orbital along the axis of Vzz holds 1.76 electrons, and the two across it 1.79 each on average. These counts move charge from anions to cations, so they compare only between sites with like neighbours, and to about 0.03 electron. In our tests an imbalance of under 0.2 electron followed the gradient poorly."]}, "run_times": {"this_property": ["r²SCAN+rVV10 single point with electric field gradients (6 atoms, 432 k-points): 5 s on 4 vCPUs (AMD EPYC).", "r²SCAN+rVV10 single point (6 atoms, 432 k-points): 5 s on 4 vCPUs (AMD EPYC).", "Together these used 40 vCPU-seconds."]}}